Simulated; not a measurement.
{"formula": "La2Ir5Ge3", "space_group": "Ibam", "property": "relaxed structure and formation energy", "method": {"name": "r²SCAN", "program": "dft", "known_error": "On alloys and other crystals with few anions or none in our tests, it missed measured formation enthalpies by 0.05 eV per atom and volumes by 1.5% on average. Its competing phases and elements may have used any of our builds. Put on one zero, their energies agreed within 0.13 meV per atom in nine of ten, but about one magnetic run in fifty ended in another state."}, "notes": ["A learned potential took the relaxation's first steps, and DFT finished it. No distortion of lower symmetry was looked for, except any that an order of spins or orbitals brings, so the crystal may be unstable against one.", "The values with spin–orbit coupling rest on a further run, with no atom moved. All the others leave it out.", "The hull is built from a list of measured and predicted phases of these elements, in the same method. Most of those were relaxed by a learned potential and then loosely by DFT, which in a few left the potential's cell as it was.", "In our tests the cohesive energies of 22 transition metals missed by 0.4 eV per atom on average, and a compound carries its elements' errors in proportion.", "The states at the Fermi level are averaged over about 0.1 eV.", "A label such as Ir1 counts that element's sites, in the structure's order.", "The formation energy is relative to double hcp La, fcc Ir and diamond Ge.", "Our list of phases has no other structure of this formula, so none was compared."], "values": {"formation_energy_eV_per_atom": -0.737, "energy_above_hull_meV_per_atom": 51, "cohesive_energy_eV_per_atom": 6.25, "band_gap_eV": 0.0, "states_at_fermi_level_per_eV_per_atom": 0.56, "unenhanced_sommerfeld_coefficient_mJ_per_K2_per_mol_of_atoms": 1.33, "density_g_per_cm3": 12.9, "volume_Å3_per_atom": 18.75, "magnetic_order": "none", "formation_energy_with_spin_orbit_eV_per_atom": -0.728, "band_gap_with_spin_orbit_eV": 0.0, "states_at_fermi_level_with_spin_orbit_per_eV_per_atom": 0.61, "dimensions_of_bonding": 3, "is_polar": false, "nearest_neighbours_Å": {"Ir–Ge": 2.44, "La–Ir": 3.17}, "neighbours": {"La": "11 Ir at 3.17 to 3.60 Å and 6 Ge at 3.20 to 3.43 Å [1 more Ge at 4.05 Å]", "Ir1": "4 Ge at 2.47 Å, 4 Ir (2 at 2.84 and 2 at 2.94 Å) and 4 La at 3.48 Å", "Ir2": "2 Ge at 2.49 Å, 5 Ir (2 at 2.69, 1 at 2.84 and 2 at 2.94 Å) and 4 La (2 at 3.21 and 2 at 3.31 Å)", "Ir3": "3 Ge (1 at 2.44 and 2 at 2.48 Å), 2 Ir at 2.69 Å and 5 La at 3.17 to 3.60 Å", "Ge1": "4 Ir at 2.48 Å, 2 Ge at 2.94 Å and 4 La at 3.25 Å", "Ge2": "5 Ir (1 at 2.44, 2 at 2.47 and 2 at 2.49 Å) and 4 La (2 at 3.20, 1 at 3.38 and 1 at 3.43 Å) [1 more La at 4.05 Å]"}, "lowest_mixture_of_other_formulas": [{"formula": "LaIr2Ge", "space_group": "I4_1/amd", "share_of_atoms": 0.489, "formation_energy_eV_per_atom": -0.871, "structure_is_by_analogy": true}, {"formula": "La5Ir19Ge12", "space_group": "P-62m", "share_of_atoms": 0.4, "formation_energy_eV_per_atom": -0.664, "structure_is_by_analogy": true}, {"formula": "LaIr2Ge2", "space_group": "P4/nmm", "share_of_atoms": 0.111, "formation_energy_eV_per_atom": -0.869, "structure_is_from": "the Materials Project"}], "energy_above_that_mixture_meV_per_atom": 51}, "structure": {"cell": {"a": 9.902, "b": 12.89, "c": 5.877}, "sites": [["La", "8j", 0.2341, 0.3647, 0], ["Ir", "4a", 0, 0, 0.25], ["Ir", "8g", 0, 0.2207, 0.25], ["Ir", "8j", 0.1135, 0.6279, 0], ["Ge", "4b", 0.5, 0, 0.25], ["Ge", "8j", 0.1415, 0.1086, 0]], "relaxed_in": "r²SCAN", "before_relaxation": {"source": "a calculated one from the Alexandria database", "space_group": "Ibam", "cell": {"a": 9.934, "b": 13.074, "c": 5.884}, "sites": [["La", "8j", 0.2326, 0.3625, 0], ["Ir", "4a", 0, 0, 0.25], ["Ir", "8g", 0, 0.218, 0.25], ["Ir", "8j", 0.1104, 0.63, 0], ["Ge", "4b", 0.5, 0, 0.25], ["Ge", "8j", 0.1448, 0.1064, 0]]}}, "notes_on_the_results": {"notes": ["The relaxed crystal is itself among the listed phases, one from Alexandria.", "No lower state came from starting with parallel or opposed spins."]}, "run_times": {"relaxation_and_ground_state": ["The learned potential PET-MAD, first guess at the structure, which DFT may not use (20 atoms): 12 s on 4 vCPUs (AMD EPYC).", "r²SCAN single point, 2 runs (20 atoms): 45 s (96 k-points, light settings) and 56 s (32 k-points, spin-polarised) on 4 vCPUs (Intel Xeon).", "r²SCAN single point, 10 runs (20 atoms): from 13 s to 84 s (both of those: 96 k-points, spin-polarised, light settings) on 16 vCPUs, summing to 6.3 min.", "r²SCAN relaxation (20 atoms, 135 k-points, 7 steps): 47 s on 16 vCPUs (Intel Xeon).", "r²SCAN single point with band energies (20 atoms, 135 k-points, bands at 122 k-points): 23 s on 16 vCPUs (AMD EPYC).", "r²SCAN single point with density of states (20 atoms, 45 k-points, 360-point k-mesh for the density of states): 11 s on 16 vCPUs (AMD EPYC).", "r²SCAN+SOC single point with density of states (20 atoms, 45 k-points, 360-point k-mesh for the density of states): 57 s on 16 vCPUs (Intel Xeon).", "Together these used 2.4 vCPU-hours."]}}